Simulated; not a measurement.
{"material": "amorphous SiO₂/largely crystalline HfO₂ with an oxide layer of 50% Al and 50% Mg, at 3.6×10¹⁴ cations/cm²", "family": "thinner and thicker dipole layers between amorphous silica and largely crystalline hafnia", "design": {"dopant": "Mg", "codopant": "Al", "share": 50, "cations": 4}, "added_cations_1e14_per_cm2": {"Al": 1.81, "Mg": 1.81}, "method": "Learned potentials made this structure. NEP89 quenched the two films, and PET-MAD relaxed them, and then, with every mass set to 25 u, melted the middle of the stack at 5000 K, held it at 3200 K for 4.5 ps, cooled it to 1400 K in 9 ps and then to 100 K, and relaxed it. r²SCAN at 500 eV (PAW, Γ point, dipole correction) then relaxed it for up to 12 steps, towards 0.12 eV/Å. Atoms tagged 0 stayed where the potentials put them, and those tagged 2 moved as one body. The undoped stacks' and crystalline oxides' values were calculated beforehand in the DFT code, with the same PAW files. A threshold shift is the vacuum step of a blank, which is the same stack with a layer of HfO₂, less this stack's. The blank's layer has as many cations as this one. What HSE06 adds to the blank is taken from a blank with eight. No cell was tested for whether bonds still join the silica to the hafnia.", "check_against_measurements": "At this dose the method failed its check. With La, Al and Y, mean shifts from the blank were 0.165 V off, where predicting no shift gives 0.166, though the three came out in the measured order. From the stack with no layer, which wasn't the check's zero, they were 0.05 V off. The measured values were interpolated or scaled from other doses, and the other elements and quantities are unchecked at this one. Measured with Al alone, in other stacks: +40 mV for each 10¹⁴/cm² (Suarez-Segovia et al., IEEE Electron Device Letters), and +0.12 V for 0.56 nm of its oxide (Zheng et al., IEEE Transactions on Electron Devices, 2022). Measured with Mg alone, in other stacks: −0.2 V (Ritzenthaler et al., ICICDT 2015) and −0.5 V (Sato et al., VLSI Symposium 2008), both at unknown doses.", "limits": "There is no silicon channel, gate metal or fixed charge, and the layer was put at the interface by hand. The potentials have no explicit long-range electrostatics. PET-MAD's energies favour large dipoles more than r²SCAN's do, so it probably exaggerates differences between layers. The slab's free faces can set its gap. The melt's height is fixed by an assumed volume for each oxide, which the added thickness mostly repeats.", "note": "This is one small glass. Its step scatters from glass to glass by 0.6 to 1.2 V, depending on the layer, so only the mean of many is a prediction. A state's shares are as the DFT code divides it among the atoms, and another division would give other shares.", "zero_of_the_shifts": "The blank only adds HfO₂ to HfO₂, which should shift nothing, yet its vacuum step lies 0.21 ± 0.05 V from that of the stack with no layer, for an unknown cause. So the zero of these shifts is unsure by about that much, and those from the blank were mostly more negative than the measured ones. This layer's mean shift is negative from the blank and positive from the stack with no layer, so the calculation doesn't show which way it moves a threshold.", "threshold_shift_of_all_cells_V": {"mean": -0.054, "standard_error": 0.075, "cells": 126, "mean_from_the_stack_with_no_layer": 0.156}, "r2SCAN": {"vacuum_step_hafnia_less_silica_eV": -1.245, "slab_gap_eV": 4.254, "highest_filled_state_shares": {"Si": 0.03, "O": 0.95, "Hf": 0.01, "Al": 0.0, "Mg": 0.0}, "lowest_empty_state_shares": {"Si": 0.0, "O": 0.4, "Hf": 0.6, "Al": 0.0, "Mg": 0.0}, "threshold_shift_V": -0.3, "largest_force_left_eV_per_angstrom": 0.28, "dopants": {"Al": {"effective_coordination_number": 4.35, "oxygen_bond_angstrom": 1.807, "share_of_its_oxygens_on_Si": 0.25, "share_of_its_oxygens_on_Hf": 0.75}, "Mg": {"effective_coordination_number": 3.77, "oxygen_bond_angstrom": 2.021, "share_of_its_oxygens_on_Si": 0.5, "share_of_its_oxygens_on_Hf": 0.62}}, "Si_O_Si_bridges": 44, "oxygens_on_one_Si": 8, "O_O_bonds": 0}, "structure_from_the_learned_potentials": {"cell_angstrom": [10.5, 10.5, 27.0], "elements": "Si O Si Si Si O O O O Si O O Si O O O O O Si O O Si O O Si Si O Si O Si O O O O Si O O Si O Si O O O Si Si O Si Si Si O Si O O O Si O O O O O O O O Si O O O O O Si O O O Hf Hf Hf Hf Hf Hf O Hf O Hf O O O O O Hf Hf O O O O Hf O O O Hf O O O O O Hf O O O O Hf Hf Hf Hf O O O O O O O O Hf O Hf O O O Hf O O O O Hf O O O O Hf O Hf O O Hf O O Al Mg Mg Al O O O O", "tags": "111101100011101111100011001001100010010001111001001111000110010000110111121221211111212122211222211112121211212212112211112112211122112222221222111111111", "positions_angstrom": [[9.407, 7.969, 11.714], [9.58, 9.555, 12.141], [6.61, 8.353, 11.593], [2.691, 7.931, 9.115], [8.864, 7.868, 6.194], [1.149, 0.142, 11.105], [0.487, 5.608, 10.104], [5.533, 2.681, 6.532], [7.373, 4.471, 5.892], [2.384, 2.802, 8.747], [3.996, 0.296, 12.716], [9.177, 3.744, 10.024], [4.026, 4.924, 11.688], [10.433, 10.126, 8.422], [3.301, 9.414, 9.13], [9.168, 0.927, 9.91], [9.386, 7.93, 10.085], [3.247, 1.643, 9.484], [8.052, 7.496, 9.251], [9.747, 3.645, 5.243], [7.304, 3.575, 8.336], [9.928, 2.061, 5.623], [2.459, 5.355, 11.596], [0.172, 7.084, 12.237], [4.35, 5.27, 8.651], [6.373, 3.944, 7.042], [2.089, 7.751, 10.627], [0.784, 9.171, 7.41], [3.167, 4.187, 8.532], [4.357, 7.356, 13.224], [9.089, 3.769, 17.458], [6.188, 0.344, 5.513], [8.029, 0.079, 7.358], [1.421, 7.861, 8.096], [0.17, 4.058, 10.539], [2.064, 2.247, 7.284], [4.922, 0.519, 7.865], [5.621, 3.022, 13.007], [10.311, 8.581, 6.273], [8.949, 4.845, 6.024], [3.718, 6.763, 8.731], [2.883, 7.934, 13.332], [7.914, 7.538, 12.228], [8.47, 4.549, 8.864], [4.112, 0.311, 9.224], [1.906, 10.106, 6.727], [2.13, 1.106, 6.15], [10.11, 0.463, 11.235], [5.07, 1.144, 6.365], [5.334, 5.141, 7.383], [5.464, 0.4, 11.951], [6.63, 9.812, 12.299], [5.174, 0.145, 10.392], [7.802, 5.912, 9.4], [7.746, 10.481, 5.752], [3.649, 1.097, 5.567], [9.071, 6.394, 5.519], [4.82, 5.077, 10.239], [4.507, 5.765, 12.973], [9.815, 1.931, 7.252], [0.899, 1.515, 5.152], [6.227, 1.789, 12.154], [9.45, 4.824, 7.581], [9.256, 0.728, 8.191], [8.181, 7.773, 7.679], [7.981, 8.925, 5.313], [4.216, 3.394, 12.195], [5.03, 2.296, 14.373], [8.751, 1.072, 5.035], [1.319, 6.437, 11.228], [6.841, 8.298, 9.97], [1.125, 3.05, 9.711], [1.84, 1.072, 18.331], [7.114, 9.15, 21.536], [8.806, 7.654, 16.536], [8.864, 6.566, 20.437], [5.362, 1.314, 20.434], [3.615, 4.657, 17.745], [5.362, 6.564, 20.438], [5.481, 3.627, 18.128], [5.394, 2.302, 16.487], [9.456, 8.727, 14.982], [0.078, 0.185, 17.774], [1.866, 6.552, 18.34], [1.861, 10.445, 21.905], [1.507, 9.34, 17.109], [0.117, 5.157, 19.957], [8.864, 1.176, 18.369], [0.114, 9.153, 21.536], [1.862, 6.564, 20.441], [0.11, 10.407, 19.952], [9.988, 1.018, 15.947], [1.721, 4.009, 17.889], [3.611, 10.402, 19.95], [0.114, 3.901, 21.538], [7.114, 2.427, 20.146], [1.861, 2.751, 21.962], [8.794, 6.306, 18.291], [2.058, 7.438, 16.646], [0.152, 3.974, 12.119], [6.656, 4.174, 13.181], [8.864, 8.002, 21.964], [3.576, 6.135, 16.277], [5.362, 10.443, 21.907], [7.151, 4.854, 17.788], [0.114, 7.683, 20.146], [9.239, 3.342, 14.68], [3.918, 8.524, 17.177], [8.861, 10.443, 21.911], [5.392, 7.339, 16.41], [8.864, 1.315, 20.436], [3.614, 9.15, 21.535], [3.392, 10.37, 17.753], [1.863, 8.004, 21.965], [7.0, 3.584, 16.121], [7.348, 6.174, 16.061], [7.115, 10.4, 19.951], [3.612, 7.677, 20.149], [9.151, 9.195, 17.79], [1.618, 10.31, 14.058], [5.517, 6.201, 18.165], [7.319, 10.39, 17.817], [0.113, 2.435, 20.143], [10.202, 10.397, 14.238], [0.164, 6.556, 16.376], [7.114, 7.677, 20.147], [8.86, 5.193, 21.908], [3.073, 1.401, 14.256], [7.302, 1.153, 16.287], [1.531, 2.525, 14.109], [5.363, 2.751, 21.96], [3.609, 5.15, 19.955], [0.104, 5.041, 17.865], [3.732, 3.337, 16.331], [7.111, 5.151, 19.952], [3.612, 2.428, 20.147], [5.361, 5.192, 21.91], [3.612, 3.899, 21.538], [8.865, 2.752, 21.964], [1.86, 1.316, 20.433], [3.775, 0.728, 16.027], [5.363, 8.002, 21.961], [7.113, 3.899, 21.536], [1.863, 5.194, 21.917], [5.347, 0.777, 18.142], [10.459, 2.929, 13.458], [2.343, 9.515, 12.266], [7.714, 4.663, 14.603], [8.64, 2.479, 16.163], [9.848, 1.359, 12.676], [5.284, 7.705, 14.504], [6.864, 8.659, 16.884], [5.106, 7.869, 11.842]]}, "structure_after_r2SCAN": {"cell_angstrom": [10.5, 10.5, 27.0], "elements": "Si O Si Si Si O O O O Si O O Si O O O O O Si O O Si O O Si Si O Si O Si O O O O Si O O Si O Si O O O Si Si O Si Si Si O Si O O O Si O O O O O O O O Si O O O O O Si O O O Hf Hf Hf Hf Hf Hf O Hf O Hf O O O O O Hf Hf O O O O Hf O O O Hf O O O O O Hf O O O O Hf Hf Hf Hf O O O O O O O O Hf O Hf O O O Hf O O O O Hf O O O O Hf O Hf O O Hf O O Al Mg Mg Al O O O O", "tags": "111101100011101111100011001001100010010001111001001111000110010000110111121221211111212122211222211112121211212212112211112112211122112222221222111111111", "positions_angstrom": [[9.463, 8.058, 11.656], [9.682, 9.654, 11.987], [6.652, 8.504, 11.566], [2.69, 7.933, 9.114], [8.864, 7.868, 6.194], [1.323, 0.065, 11.02], [0.668, 5.655, 9.961], [5.533, 2.681, 6.532], [7.373, 4.471, 5.892], [2.384, 2.802, 8.747], [4.246, 0.549, 12.582], [9.206, 3.824, 10.016], [4.104, 4.98, 11.708], [10.433, 10.126, 8.422], [3.264, 9.426, 9.076], [9.251, 0.998, 9.868], [9.412, 7.918, 10.035], [3.27, 1.66, 9.493], [8.052, 7.502, 9.245], [9.747, 3.645, 5.243], [7.304, 3.575, 8.336], [9.928, 2.061, 5.623], [2.54, 5.42, 11.689], [0.206, 7.117, 12.164], [4.35, 5.27, 8.651], [6.373, 3.944, 7.042], [2.188, 7.754, 10.665], [0.784, 9.171, 7.41], [3.167, 4.187, 8.532], [4.625, 7.451, 13.243], [9.576, 3.83, 17.145], [6.188, 0.344, 5.513], [8.029, 0.079, 7.358], [1.421, 7.861, 8.096], [0.215, 4.151, 10.43], [2.064, 2.247, 7.284], [4.922, 0.519, 7.865], [6.013, 3.12, 12.682], [10.311, 8.581, 6.273], [8.949, 4.845, 6.024], [3.718, 6.763, 8.731], [3.187, 7.989, 13.798], [7.961, 7.682, 12.198], [8.451, 4.571, 8.852], [4.09, 0.302, 9.192], [1.906, 10.106, 6.727], [2.13, 1.106, 6.15], [10.298, 0.494, 11.086], [5.07, 1.144, 6.365], [5.334, 5.141, 7.383], [5.643, 0.575, 11.729], [6.781, 9.999, 12.174], [5.199, 0.037, 10.29], [7.769, 5.923, 9.395], [7.746, 10.481, 5.752], [3.649, 1.097, 5.567], [9.071, 6.394, 5.519], [4.833, 5.054, 10.232], [4.699, 5.892, 12.883], [9.815, 1.931, 7.252], [0.899, 1.515, 5.152], [6.356, 2.007, 11.551], [9.45, 4.824, 7.581], [9.256, 0.728, 8.191], [8.181, 7.773, 7.679], [7.981, 8.925, 5.313], [4.383, 3.485, 12.33], [5.746, 2.236, 14.026], [8.751, 1.072, 5.035], [1.37, 6.437, 11.204], [6.856, 8.329, 9.951], [1.118, 3.033, 9.7], [2.383, 1.078, 17.888], [7.666, 9.164, 21.078], [9.348, 7.674, 16.137], [9.416, 6.58, 19.98], [5.913, 1.328, 19.977], [4.02, 4.671, 17.236], [5.914, 6.577, 19.981], [5.854, 3.689, 17.656], [5.912, 2.295, 16.12], [9.985, 8.793, 14.629], [0.633, 0.177, 17.357], [2.454, 6.47, 17.797], [2.412, 10.459, 21.448], [2.039, 9.324, 16.686], [0.669, 5.171, 19.5], [9.404, 1.205, 17.928], [0.665, 9.167, 21.079], [2.414, 6.578, 19.984], [0.661, 10.42, 19.495], [10.462, 1.126, 15.617], [2.187, 3.922, 17.352], [4.162, 10.416, 19.493], [0.665, 3.914, 21.081], [7.665, 2.441, 19.689], [2.412, 2.765, 21.505], [9.344, 6.352, 17.853], [2.618, 7.504, 15.986], [0.247, 4.226, 12.007], [7.002, 4.323, 12.761], [9.416, 8.015, 21.506], [4.169, 6.138, 15.814], [5.914, 10.457, 21.45], [7.671, 4.893, 17.384], [0.665, 7.697, 19.689], [9.61, 3.423, 14.43], [4.433, 8.52, 16.749], [9.412, 10.457, 21.454], [5.95, 7.374, 16.095], [9.416, 1.329, 19.979], [4.165, 9.164, 21.078], [3.916, 10.355, 17.327], [2.414, 8.018, 21.508], [7.477, 3.618, 15.79], [7.862, 6.197, 15.666], [7.666, 10.414, 19.494], [4.164, 7.69, 19.692], [9.689, 9.214, 17.387], [2.029, 10.584, 13.904], [6.084, 6.264, 17.804], [7.865, 10.407, 17.398], [0.664, 2.448, 19.686], [10.629, 10.521, 13.948], [0.699, 6.596, 15.909], [7.665, 7.691, 19.69], [9.411, 5.206, 21.451], [3.535, 1.857, 14.091], [7.804, 1.193, 15.896], [1.882, 2.795, 13.835], [5.914, 2.765, 21.503], [4.16, 5.164, 19.498], [0.669, 5.104, 17.405], [4.186, 3.327, 15.701], [7.662, 5.165, 19.495], [4.163, 2.442, 19.69], [5.912, 5.206, 21.453], [4.163, 3.913, 21.081], [9.416, 2.765, 21.507], [2.412, 1.33, 19.976], [4.301, 0.788, 15.671], [5.915, 8.016, 21.504], [7.664, 3.912, 21.079], [2.414, 5.208, 21.46], [5.896, 0.792, 17.74], [10.798, 3.05, 13.233], [2.726, 9.692, 12.271], [8.103, 4.689, 14.229], [9.125, 2.523, 15.895], [10.17, 1.493, 12.451], [5.859, 7.809, 14.193], [7.419, 8.687, 16.488], [5.068, 8.132, 11.801]]}, "run_times": ["melt and quench of 2 cells with the learned potential PET-MAD, 64 runs (153 atoms): 1,910 to 5,342 s each on 4 vCPUs (AMD EPYC, Intel Xeon).", "r²SCAN relaxation, 128 runs (153 atoms): 105 to 599 s each on 16 vCPUs (AMD EPYC, Intel Xeon).", "HSE06 single point, 3 runs (153 atoms): 315 to 392 s each on 16 vCPUs (AMD EPYC)."]}